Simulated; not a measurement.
{"formula": "Cu3PSe4", "space_group": "Pmn2_1", "property": "point defect", "of": {"defect": "Se vacancy", "site": ["Se", "4b", 0.2427, 0.6639, 0.6168]}, "method": {"name": "DD-RSH-CAM supercell at one k-point, with the atoms held where r²SCAN left them after a search in PBEsol, and corrected for its size", "program": "VASP 6.6.1, with our DFT code for the band gap and the permittivities, and pydefect 0.10.1 for the correction", "known_error": "Seven anion vacancies' levels were 0.2 eV from measured ones on average."}, "notes": ["Those differ slightly, which adds to the error of any difference between the runs, and can by itself fail a check.", "The remaining notes are on the crystal's structure and ground state.", "r²SCAN puts Cu's and Ag's filled d levels too high, so such a compound's gap is typically 0.6 to 1.1 eV too narrow, and can close."], "caution": "Some of these results are doubtful; see the notes after them.", "structure": {"cell": {"a": 7.675, "b": 6.668, "c": 6.377}, "sites": [["Cu", "2a", 0, 0.1539, 0], ["Cu", "4b", 0.2465, 0.3242, 0.4897], ["P", "2a", 0, 0.8275, 0.4989], ["Se", "2a", 0, 0.1453, 0.623], ["Se", "2a", 0, 0.8214, 0.1423], ["Se", "4b", 0.2427, 0.6639, 0.6168]], "relaxed_in": "r²SCAN", "starting_structure": "a measured one from the Crystallography Open Database"}, "values": {"host_band_gap_eV": 1.26, "stable_charges": [0], "further_charges_may_be_stable": true, "transition_levels": []}, "ground_state": {"method": "r²SCAN", "program": "our DFT code", "energy_above_hull_meV_per_atom": 0, "magnetic_order": "none"}, "notes_on_the_results": {"notes": ["Charges from +2 to 0 were calculated, in a supercell of 64 atoms whose images lie 12.0 Å apart. There, at one mean-value k-point, away from Γ, VASP relaxed eight defect structures with PBEsol, and then, with r²SCAN, the best at each charge that the defect held. A relaxation stops, often at its first step in the second functional, once it is predicted to gain under 4 meV more in the first or 8 meV in the second, and that gain is counted. One that runs out of steps may have up to 50 meV left. The size correction (after Kumagai and Oba) uses a static permittivity of 12.3 to 13.1 by axis, from our DFT code's perturbation theory with r²SCAN. That functional gives this crystal a direct gap of only 0.34 eV, so the permittivity is a rough one, from a coarse k-mesh that avoids the points of high symmetry. Of three sites it is on the one that is lowest at a charge of +2, by 0.07 and 0.31 eV in PBEsol. Its other charges were started only there, and on another site its levels may differ.", "VASP then ran DD-RSH-CAM on one of the defect's structures and on the perfect cell, with the atoms held. Those are the states that were stable in r²SCAN or might become so, and the hybrid hasn't tested any other charge. The valence-band top is the perfect cell's highest level, moved by r²SCAN's step from its k-point to the true top, and the gap of 1.3 eV is DD-RSH-CAM's by our DFT code. DD-RSH-CAM's share of exact exchange falls from 100% at short range to 8% at long range, which is the inverse of the crystal's electronic permittivity, and is half way between at 0.4 Å. In our tests DD-RSH-CAM gives Cu₂O its measured gap, but makes those of CuCl, CuBr and CuI 0.5 to 0.8 eV too wide.", "The defect is neutral at every Fermi level, with no level found in the gap. No positive state was found to be stable in the gap. No negative state was found to be stable in the gap.", "Counting from the valence-band top, the study from r²SCAN's energies, in HSE06's gap of 1.1 eV, has no level in the gap.", "At a charge of 0, its nearest P (at first 2.29 Å away) moves about 0.3 Å inwards, and its 3 nearest Cu (at first 2.38 to 2.44 Å away) move about 0.7 Å outwards.", "At a charge of 0, DD-RSH-CAM leaves a force of 0.8 eV/Å, net of any in the perfect cell, on an atom, so that state might gain up to some tenths of an eV by relaxing.", "No run was made at a negative charge, since the search stops where PBEsol shows no level of the defect's own for more electrons, so such a state isn't ruled out."]}, "run_times": {"this_property": ["Our DFT code, r²SCAN DFPT permittivity and Born charges with their ground state (16 atoms, 120 k-points, further k-points of its own for the field's response): 3.1 min on 16 vCPUs (AMD EPYC).", "Our DFT code, RPA@r²SCAN dielectric matrix at one q-point with its ground state (16 atoms, 2 k-points, 1,361 empty bands, 150 eV screening cutoff): 35 s on 16 vCPUs (AMD EPYC).", "Our DFT code, DD-RSH-CAM single point (16 atoms, 54 k-points): 4.3 min on 16 vCPUs (AMD EPYC).", "Our DFT code, DD-RSH-CAM's screened stand-in single point with band energies (16 atoms, 54 k-points, bands at 3 k-points): 5.0 min on 16 vCPUs (AMD EPYC).", "Our DFT code, r²SCAN single point (16 atoms, 36 k-points): 10 s on 4 vCPUs (AMD EPYC).", "Our DFT code, HSE06 single point with band energies (16 atoms, 54 k-points, bands at 3 k-points): 4.8 min on 16 vCPUs (AMD EPYC).", "Our DFT code, r²SCAN single point with band energies (16 atoms, 64 k-points, bands at 4 k-points): 28 s on 4 vCPUs (AMD EPYC).", "Our DFT code, r²SCAN DFPT permittivity and Born charges with their ground state (16 atoms, 36 k-points): 5.7 min on 16 vCPUs (AMD EPYC).", "Our DFT code, r²SCAN DFPT Γ-point phonons with their ground state (16 atoms, 36 k-points): 51 min on 16 vCPUs (AMD EPYC).", "pydefect, finite-size charge corrections, 5 runs: 2 s each on 4 vCPUs (Intel Xeon), summing to 10 s.", "Its runs, timed or not, include those on the perfect crystal, and the semilocal search for the defect's structures."]}}